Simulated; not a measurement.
{"formula": "ZrTi4Ru5", "space_group": "P4/mmm", "property": "plasma frequency and Fermi velocity", "method": {"name": "r²SCAN", "program": "The DFT code and BoltzTraP2 26.3.1", "known_error": "In our tests on 28 metals, its plasma frequencies missed the measured ones by 13% in the median and were mostly too high, most of all in the magnets Fe and FeSn, at 1.7 and 2.6 times the measured."}, "notes": ["BoltzTraP2 interpolated the bands from 5952 irreducible k-points. The sums over the Fermi surface are at 300 K, without spin–orbit coupling. The plasma frequency is Drude's, unscreened. All electrons are taken to have one mean free path λ, which isn't calculated. Correlations that make electrons heavier are left out."], "structure": {"cell": {"a": 3.103, "c": 15.573}, "sites": [["Zr", "1a", 0, 0, 0], ["Ti", "2g", 0, 0, 0.2061], ["Ti", "2g", 0, 0, 0.4021], ["Ru", "1d", 0.5, 0.5, 0.5], ["Ru", "2h", 0.5, 0.5, 0.1097], ["Ru", "2h", 0.5, 0.5, 0.3045]], "relaxed_in": "r²SCAN", "starting_structure": "a calculated one from the Alexandria database"}, "values": {"plasma_frequency_eV": 4.37, "rms_fermi_velocity_1e5_m_per_s": 6.78, "resistivity_times_mean_free_path_1e-16_ohm_m2": 17.9, "lowest_plasma_frequency_eV": 4.06, "highest_plasma_frequency_eV": 4.52, "resistivity_times_mean_free_path_along_best_axis_1e-16_ohm_m2": 17.1, "resistivity_times_mean_free_path_along_worst_axis_1e-16_ohm_m2": 19.8}, "ground_state": {"method": "r²SCAN", "program": "dft", "energy_above_hull_meV_per_atom": 27, "magnetic_order": "none"}, "notes_on_the_results": {"notes": ["The plasma frequency is 4.52 eV in the ab plane and 4.06 along c, with a root mean square of 4.37. On their own k-mesh, these sums have 0.24 states per eV and atom at the Fermi level.", "The resistivity times λ is 17.1 × 10⁻¹⁶ Ω m² in the ab plane and 19.8 along c, with a harmonic mean of 17.9."]}, "run_times": {"this_property": ["r²SCAN single point with band energies (10 atoms, 324 k-points, bands at 63 k-points): 18 s on 4 vCPUs (AMD EPYC).", "r²SCAN single point with band energies, 15 runs (10 atoms, 324 k-points): from 10 s (bands at 144 k-points) to 25 s (bands at 1,190 k-points) on 16 vCPUs (AMD EPYC), summing to 4.6 min.", "BoltzTraP2, band interpolation and Boltzmann transport, 5 runs (10 atoms): from 5 s (8 bands, 63 irreducible k-points) to 37 s (9 bands, 2,189 irreducible k-points) on 4 vCPUs (Intel Xeon), summing to 65 s.", "BoltzTraP2, band interpolation and Boltzmann transport (10 atoms, 9 bands, 5,952 irreducible k-points): 3.5 min on 32 vCPUs (AMD EPYC).", "Together these used 3.2 vCPU-hours."]}}